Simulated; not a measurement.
{"formula": "Bi3RuO7", "space_group": "C222_1", "property": "pair of antisites", "of": {"defect": "Bi and Ru on each other's sites", "charge": 0}, "method": {"name": "r²SCAN supercell, relaxed in a fixed cell", "program": "dft", "known_error": "It wasn't checked against measurement; in our tests larger cells changed it by up to 0.52 eV, and may change it by more where the two atoms aren't neighbours or leave their sites."}, "notes": ["Only the neutral defect was calculated, though in a crystal with a gap a charged one may cost less.", "An element's sites are numbered in the order in which the structure lists them.", "The values leave out spin–orbit coupling.", "The remaining notes are on the crystal's structure and ground state.", "The magnetic orders were compared without spin–orbit coupling, which is strong on Ru, and can change which is lowest.", "r²SCAN can choose the wrong magnetic order, or give one to a crystal that really has none."], "caution": "The crystal's structure or ground state is in some doubt; see the notes after the results.", "values": {"energy_to_exchange_two_nearby_atoms_eV": null}, "structure": {"cell": {"a": 7.784, "b": 10.733, "c": 7.5}, "sites": [["Bi", "4a", 0.0438, 0, 0], ["Bi", "8c", 0.2354, 0.2629, 0.7585], ["Ru", "4a", 0.5012, 0, 0], ["O", "4b", 0, 0.1358, 0.25], ["O", "4b", 0, 0.5527, 0.25], ["O", "4b", 0, 0.862, 0.25], ["O", "8c", 0.1684, 0.3715, 0.0389], ["O", "8c", 0.1983, 0.3816, 0.4671]], "relaxed_in": "r²SCAN", "starting_structure": "a calculated one from the Alexandria database"}, "ground_state": {"method": "r²SCAN", "program": "dft", "energy_above_hull_meV_per_atom": 14, "magnetic_order": "antiferromagnetic"}, "notes_on_the_results": {"notes": ["Its energy isn't settled. Of the 27 atoms over 5.0 Å away, it moves 2 by more than the 0.5 Å that is allowed. The largest such move is O's 0.73 Å, so the supercell may be too small for it, or the crystal unstable. The crystal itself has a lower form, into which the defect lets it relax. With both atoms back on their own sites, the supercell of 88 atoms relaxes to 7 meV per atom under the crystal, or 0.62 eV in all. There O has moved furthest, by 0.75 Å, and to within 0.1 Å the space group is P1. In a supercell of 88 atoms that repeats every 10.8 Å, the calculation gave 1.22 eV for the exchange of Bi2–Ru (3.62 Å). The swap is set against the supercell relaxed without it, which lies 0.62 eV under the undistorted crystal. A lone swap's energy in this crystal may be very different, so nothing here counts as a value. A learned potential (PET-OMat) gave DFT its first guess.", "The remaining notes are on the crystal's structure and ground state.", "The ground state's band edges weren't searched for again with spin–orbit coupling, so its gap with that may be too wide.", "Without a U, the gap in r²SCAN of a compound with moments on an open d shell can be several times too narrow."]}, "run_times": {"this_property": ["The learned potential PET-OMat, relaxations of a supercell with an antisite pair (88 atoms, 5 defect positions): 79 s on 16 vCPUs (AMD EPYC).", "r²SCAN relaxation in a fixed cell, 6 runs (88 atoms, 16 k-points, spin-polarised): from 3.2 min (8 steps) to 11 min (19 steps) on 16 vCPUs (AMD EPYC), summing to 35 min.", "r²SCAN single point, 10 runs (spin-polarised): from 14 s (44 atoms, 32 k-points) to 4.0 min (88 atoms, 32 k-points) on 16 vCPUs (AMD EPYC), summing to 21 min.", "Together these used 15 vCPU-hours.", "Its runs, timed or not, include those on the perfect crystal."]}}